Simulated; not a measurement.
{"formula": "MnGa2PoO8", "space_group": "Cmmm", "property": "relaxed structure and formation energy", "method": {"name": "r²SCAN", "program": "our DFT code", "known_error": "On oxides and halides in our tests, it missed measured formation enthalpies by 0.07 eV per atom and volumes by 1% on average."}, "notes": ["DFT took every step of the relaxation. No distortion of lower symmetry was looked for, except any that an order of spins or orbitals brings, so the crystal may be unstable against one.", "The values with spin–orbit coupling rest on a further run, with no atom moved and the spins started along c. All the others leave it out. In our tests on six compounds, our DFT code and VASP differed by 0.01 eV per atom on average in the coupling's effect on the formation energy.", "The hull is built from a list of measured and predicted phases of these elements, in the same method. Most of those were relaxed by a learned potential and then loosely by DFT, which in a few left the potential's cell as it was.", "In our tests the cohesive energies of 22 transition metals missed by 0.4 eV per atom on average, and a compound carries its elements' errors in proportion.", "Without spin–orbit coupling, which lowers free atoms of Tl, Pb, Bi and Po, the cohesive energy is too high.", "The density takes Po's mass number as 209.", "A label such as O1 counts that element's sites, in the structure's order.", "Our list of phases has no other structure of this formula, so none was compared.", "Nearly all the compounds of Po from which the hull is built are copies of like elements' compounds, so a missing competing phase is likelier than usual.", "Polonium has no stable isotope, so this crystal is radioactive.", "Its gap is called direct or indirect in the zone of the magnetic cell, which is twice as large as the crystal's primitive cell and folds its bands.", "Without spin–orbit coupling, the gap in r²SCAN of a compound of Pb, Bi or Po can be far wider than the real one, as it is in PbTe and Bi₂Te₃.", "r²SCAN can choose the wrong magnetic order, or give one to a crystal that really has none."], "structure": {"cell": {"a": 6.382, "b": 6.608, "c": 6.065}, "sites": [["Mn", "2a", 0, 0, 0], ["Ga", "4l", 0, 0.5, 0.2341], ["Po", "2d", 0, 0, 0.5], ["O", "4g", 0.297, 0, 0], ["O", "4h", 0.3173, 0, 0.5], ["O", "8n", 0, 0.1935, 0.2344]], "relaxed_in": "r²SCAN", "before_relaxation": {"source": "a guess, made by putting other elements into another crystal's structure, with its cell estimated from like compounds, by learned potentials and a fit to DFT's volumes", "space_group": "Cmmm", "cell": {"a": 6.403, "b": 6.681, "c": 6.054}, "sites": [["Mn", "2a", 0, 0, 0], ["Ga", "4l", 0, 0.5, 0.241], ["Po", "2d", 0, 0, 0.5], ["O", "4g", 0.2978, 0, 0], ["O", "4h", 0.3048, 0, 0.5], ["O", "8n", 0, 0.1877, 0.2505]]}}, "values": {"formation_energy_eV_per_atom": -1.54, "energy_above_hull_meV_per_atom": 119, "cohesive_energy_eV_per_atom": 4.36, "band_gap_eV": 0.32, "gap_is_direct": true, "least_direct_gap_eV": 0.32, "density_g_per_cm3": 6.9, "volume_Å3_per_atom": 10.66, "magnetic_order": "antiferromagnetic", "kind_of_order_is_decided_in_this_method": true, "net_moment_μB_per_formula_unit": 0.0, "formation_energy_with_spin_orbit_eV_per_atom": -1.479, "band_gap_with_spin_orbit_eV": 0.35, "dimensions_of_bonding": 3, "is_polar": false, "nearest_neighbours_Å": {"Mn–O": 1.9, "Ga–O": 1.92, "Po–O": 2.02}, "neighbours": {"Mn": "6 O (2 at 1.90 and 4 at 1.91 Å) [MnO₆ octahedron, angles 84 to 96°]", "Ga": "6 O (2 at 1.92, 2 at 1.99 and 2 at 2.03 Å) [GaO₆ octahedron, angles 72 to 102°]", "Po": "6 O (2 at 2.02 and 4 at 2.06 Å) [PoO₆ octahedron, angles 77 to 103°]", "O1": "1 Mn at 1.90 Å and 2 Ga at 1.92 Å", "O2": "2 Ga at 1.99 Å and 1 Po at 2.02 Å", "O3": "1 Mn at 1.91 Å, 1 Ga at 2.03 Å and 1 Po at 2.06 Å"}, "shortest_distances_of_other_pairs_Å": {"Ga–Ga": 2.84, "Mn–Po": 3.03, "Mn–Ga": 3.49, "Ga–Po": 3.58}, "lowest_mixture_of_other_formulas": [{"formula": "Ga2O3", "space_group": "C2/m", "share_of_atoms": 0.417, "formation_energy_eV_per_atom": -2.087, "structure_is_from": "the Materials Project"}, {"formula": "Mn2PoO6", "space_group": "P-31m", "share_of_atoms": 0.375, "formation_energy_eV_per_atom": -1.735, "structure_is_by_analogy": true}, {"formula": "PoO2", "space_group": "Pbca", "share_of_atoms": 0.125, "formation_energy_eV_per_atom": -1.09, "structure_is_by_analogy": true}, {"formula": "O2", "space_group": "C2/m", "share_of_atoms": 0.083, "formation_energy_eV_per_atom": -0.028, "structure_is_from": "the Materials Project"}], "energy_above_that_mixture_meV_per_atom": 119}, "notes_on_the_results": {"notes": ["Through its 6 O, Mn shares edges with 2 Po, and corners with 8 Ga. Through its 6 O, Ga shares edges with 2 Ga, and corners with 4 Mn and 4 Po. Through its 6 O, Po shares edges with 2 Mn, and corners with 8 Ga.", "The formation energy is relative to antiferromagnetic δ-Mn (lower in r²SCAN than its usual form), α-Ga, simple cubic Po and O₂ molecules.", "The PoO₂ in the mixture lies 73 meV per atom below a measured form, which is in space group Fm-3m (COD 1534201).", "The relaxed crystal is itself among the listed phases, one built by analogy with a form of MnGa₂TeO₈.", "Spin–orbit coupling changes the gap by at most a third, and on average narrows the direct gaps by under a third of the least one, so the bands are taken not to be inverted by it."]}, "run_times": {"relaxation_and_ground_state": ["Our DFT code, r²SCAN single point, 8 runs (12 atoms): from 16 s (150 k-points, light settings) to 46 s (256 k-points, spin-polarised, light settings) on 4 vCPUs (Intel Xeon), summing to 4.6 min.", "Our DFT code, r²SCAN single point, 11 runs (spin-polarised): from 10 s (24 atoms, 96 k-points, light settings) to 3.0 min (12 atoms, 768 k-points) on 16 vCPUs (Intel Xeon), summing to 6.4 min.", "Our DFT code, r²SCAN relaxation, 3 runs (spin-polarised): from 39 s (12 atoms, 300 k-points, 2 steps) to 2.9 min (24 atoms, 384 k-points, 4 steps) on 16 vCPUs (Intel Xeon), summing to 4.5 min.", "Our DFT code, r²SCAN single point with band energies, 3 runs (24 atoms, spin-polarised): from 20 s (54 k-points, bands at 10 k-points) to 1.7 min (384 k-points, bands at 131 k-points) on 16 vCPUs, summing to 2.4 min.", "Our DFT code, r²SCAN+SOC single point with band energies, 2 runs (24 atoms, 54 k-points): 3.3 min (bands at 10 k-points) and 12 min (with a search for the band edges over many further k-points) on 16 vCPUs (Intel Xeon).", "Together these used 8.0 vCPU-hours."]}}